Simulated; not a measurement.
{"formula": "Mn4Pd5Pt4", "space_group": "I4/m", "property": "Bader charges", "method": {"name": "r²SCAN, with Bader's analysis of the density", "program": "our DFT code", "known_error": "In our tests on over 100 crystals, our DFT code's and VASP's mean charges of an element differed by 0.01 e in the median, and by about 0.3 e at most, in perchlorates, where our DFT code's match a calculation with all the electrons."}, "notes": ["Sites are numbered by element in the order of the structure's list, and are given only where an element's atoms differ by 0.05 e or more.", "A Bader charge is not an oxidation state: in a salt it's usually smaller, and in an alloy it also counts how the atoms share the space.", "Our own script averages the atoms' charges, and gives any maximum of the density on a bond between two like atoms of a non-metal or metalloid to those atoms.", "Electrons between the atoms, as in an electride, count as an atom's unless the density has a maximum there.", "The values leave out spin–orbit coupling.", "The remaining notes are on the crystal's structure and ground state.", "r²SCAN can give a metal moments that are too large, or that the real one lacks, and can choose the wrong order."], "structure": {"cell": {"a": 9.899, "c": 3.944}, "sites": [["Mn", "8h", 0.1464, 0.2302, 0], ["Pd", "2a", 0, 0, 0], ["Pd", "8h", 0.3085, 0.4534, 0], ["Pt", "8h", 0.0836, 0.6178, 0]], "relaxed_in": "r²SCAN", "starting_structure": "a calculated one from the Alexandria database"}, "values": {"mean_charges_e": {"Mn": 0.97, "Pd": -0.33, "Pt": -0.56}, "charges_of_unlike_sites_e": {"Pd1": -0.37, "Pd2": -0.32}, "mean_basin_volumes_Å3": {"Mn": 10.5, "Pd": 15.9, "Pt": 17.9}}, "ground_state": {"method": "r²SCAN", "program": "our DFT code", "energy_above_hull_meV_per_atom": 29, "magnetic_order": "antiferromagnetic"}, "run_times": {"this_property": ["Our DFT code, r²SCAN single point with Bader charges (26 atoms, 224 k-points, spin-polarised): 84 s on 16 vCPUs (AMD EPYC)."]}}